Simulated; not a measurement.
{"title": "Diffusion of N through TaC, as an interstitial", "series": ["Light impurities in TaC, between the sites", "N in conducting carbides, between the sites"], "method": "Plane-wave PAW DFT in VASP 6.6.1, in a neutral periodic cell of the ideal crystal, of fixed size, with no spin–orbit coupling. The supercells have no spin, though PBEsol tested the guest's main structures for a moment. The learned potentials PET-OMat-S 1.0 and PET-MAD-S 1.6 proposed structures and shaped the optimiser's steps, and give none of the values. r²SCAN relaxed them with quicker settings: a coarse 2×2×2 k-mesh, a smearing of 0.2 eV, a cutoff of 400 eV, and softer PAW datasets, some with fewer semicore shells. Those also gave the guest's force constants, by central differences with the host held still. Its final energies are single points at 500 eV, with the recommended or harder datasets, on a 5×5×5 mesh in the coarse mesh's density (Harris's energy), extrapolated from a smearing of 0.1 eV to none. For those each structure was given any symmetry that it had within 0.1 Å, and stretched to those datasets' lattice, which was relaxed at 800 eV. r²SCAN+rVV10, PBEsol and RPBE gave single points at those structures on the coarse mesh, stretched to each one's own lattice (for r²SCAN+rVV10 only to first order, by the pressure), and take r²SCAN's correction for the mesh and its force constants. Each relaxed its own gases and elements.", "search": "Between them the potentials found 32 forms and tried 156 paths. r²SCAN's runs on those that could matter numbered 46 for single points, 3 for relaxations and 2 for searches for saddles. Each new saddle that converged was followed down to its ends. Twenty random cases were searched again, harder and from another seed but with the same potentials. They gave no path that was over 0.02 eV (1%) lower. The guest may push out a host atom that stays near, but the crystal has no other defect. In a real film, grain boundaries are often much faster than the lattice.", "definitions": "A migration barrier is the highest saddle of the lowest path found on which the guest can travel without end in those directions, over its lowest form. Directions are on the conventional cell's three axes. The diffusivity is a lone interstitial's, from harmonic transition-state theory for each hop found, summed over the crystal's network of them. It counts only the guest's own vibrations, and leaves out the host's, tunnelling, recrossing, expansion, melting and changes of phase. The theory fails where a barrier is under a few kT, and an error of 0.1 eV is 0.75 decades at 400 °C. The activation energy and D₀ are those of the tangent to ln D against 1/kT. The permeability is the interstitials' steady flux times a film's thickness, with 1 bar of each named gas on one side and no guest on the other. It assumes a dilute solution, surfaces in equilibrium with the gases, and that no compound of the guest forms, so under a reactive gas it's only a coefficient, to be scaled down to the guest's real activity. A relaxation volume is the defect's swelling of the crystal at a fixed shape: the rise in the cell's pressure times its volume, over the bulk modulus for an even scaling of the perfect crystal. A free crystal's can differ much where the crystal is anisotropic or its atoms shift under pressure, and a small one even in sign. The strain energy is roughly what the even swelling would release, and hasn't been taken off.", "known_errors": "The main method was set against measurements of B, C, N or O in compounds: 1 of its activation energies was off by 8% (0.17 eV too high). That had too few cases for a verdict. Any other quantity here is unchecked. In tests, a still finer mesh moved barriers by up to 0.04 eV (3%) in eight cases, harder datasets at 600 eV by up to 0.01 eV (1%) in six, and a self-consistent density by as much in five. The fine mesh's own correction can be 0.2 eV (about 10%), so the path that the coarse one chose may not be quite the lowest. The cell's size wasn't tested. Relaxation volumes come from the coarse mesh, and were up to 12% off for five interstitials, and probably about 20% for copper's vacancy, though one doubtful test gave 50%. A hop that seemed to lie well under the highest had only one single point, which can miss its top.", "host": {"name": "TaC", "structure": "rock salt", "space_group": "Fm-3m (225)", "r²SCAN lattice constants, Å": [4.467, 4.467, 4.467], "r²SCAN bulk modulus, under a uniform stretch with no relaxation, GPa": 339, "supercell": "128 sites, about 13 Å or more from their images", "formation energy, eV per atom": {"r²SCAN": -0.72, "r²SCAN+rVV10": -0.72, "PBEsol": -0.67, "RPBE": -0.64}, "r²SCAN mean Bader charges, e": {"Ta": 1.94, "C": -1.94}}, "traps": "In r²SCAN, the C vacancy binds this guest by 5.23 eV. In r²SCAN, the Ta vacancy binds this guest by 2.65 eV. That vacancy isn't a plain one: with the guest a host atom leaves its site. With vacancies in equilibrium, r²SCAN has at most about 10^-35 of the guests as interstitials at 400 °C. So a measured diffusivity would be that much lower, unless the guest moves faster with vacancies, which wasn't calculated. Such traps lower the effective diffusivity, but not the steady permeation by interstitials.", "values": {"migration barrier in all three dimensions, eV": {"static": {"r²SCAN": 1.09, "r²SCAN+rVV10": 1.07, "PBEsol": 0.98, "RPBE": 1.04}, "with zero-point energies": {"r²SCAN": 1.04, "r²SCAN+rVV10": 1.02, "PBEsol": 0.92, "RPBE": 0.99}}, "agreement": "r²SCAN, r²SCAN+rVV10, PBEsol and RPBE put the lowest static barrier from 0.98 to 1.09 eV, a spread of 10% of r²SCAN's value.", "diffusivity": {"log₁₀ D, with D in m²/s": {"100 °C": {"r²SCAN": -21.1, "r²SCAN+rVV10": -20.8, "PBEsol": -19.5, "RPBE": -20.4}, "400 °C": {"r²SCAN": -14.7, "r²SCAN+rVV10": -14.5, "PBEsol": -13.8, "RPBE": -14.3}, "800 °C": {"r²SCAN": -11.6, "r²SCAN+rVV10": -11.5, "PBEsol": -11.1, "RPBE": -11.4}}, "activation energy at 400 °C, eV": {"r²SCAN": 1.08, "r²SCAN+rVV10": 1.06, "PBEsol": 0.96, "RPBE": 1.03}, "log₁₀ D₀ at 400 °C, with D₀ in m²/s": {"r²SCAN": -6.6, "r²SCAN+rVV10": -6.6, "PBEsol": -6.6, "RPBE": -6.6}}, "log₁₀ of the permeability, in atoms m⁻¹ s⁻¹": {"under N₂": {"100 °C": {"r²SCAN": -49.4, "r²SCAN+rVV10": -47.9, "PBEsol": -47.7, "RPBE": -53.8}, "400 °C": {"r²SCAN": -19.3, "r²SCAN+rVV10": -18.5, "PBEsol": -18.4, "RPBE": -21.8}, "800 °C": {"r²SCAN": -5.3, "r²SCAN+rVV10": -4.8, "PBEsol": -4.7, "RPBE": -6.9}}, "under NH₃ and H₂": {"100 °C": {"r²SCAN": -52.6, "r²SCAN+rVV10": -51.3, "PBEsol": -54.2, "RPBE": -54.9}, "400 °C": {"r²SCAN": -18.6, "r²SCAN+rVV10": -17.8, "PBEsol": -19.4, "RPBE": -19.8}, "800 °C": {"r²SCAN": -2.6, "r²SCAN+rVV10": -2.1, "PBEsol": -3.1, "RPBE": -3.4}}}}, "the lowest form, in r²SCAN": {"form": "The guest lies 1.01 Å from the nearest site, which is one of C.", "guest's nearest atoms' distances, Å": {"C": [1.34]}, "guest's Bader charge, e": -1.52, "guest's Bader volume, Å³": 8.1, "quanta of the guest's vibrations, meV": [85, 85, 111], "relaxation volume, Å³": 10.5, "strain energy of the fixed cell, eV": 0.08, "atoms around the guest (x y z from it, Å)": "C -0.78 -0.78 -0.78; Ta -0.63 -0.63 1.81; Ta -0.63 1.81 -0.63; Ta 1.81 -0.63 -0.63; C -0.59 1.72 1.72; C 1.72 -0.59 1.72; C 1.72 1.72 -0.59; Ta 1.67 1.67 1.67; Ta -2.94 -0.63 -0.63; Ta -0.63 -2.94 -0.63; Ta -0.63 -0.63 -2.94; C 1.65 -2.82 -0.59; C -2.82 1.65 -0.59; C 1.65 -0.59 -2.82; C -0.59 1.65 -2.82; C -2.82 -0.59 1.65; C -0.59 -2.82 1.65"}, "the highest saddle for travel in all three dimensions, in r²SCAN": {"on a hop in which": "the guest moves 0.92 Å", "form": "The guest lies 1.63 Å from the nearest site, which is one of C.", "guest's nearest atoms' distances, Å": {"C": [1.83, 2.27, 2.27, 2.27], "Ta": [1.99, 1.99, 1.99, 2.13]}, "guest's Bader charge, e": -1.3, "guest's Bader volume, Å³": 7.4, "quanta of the guest's vibrations across the path, meV": [89, 89], "relaxation volume, Å³": 9.5, "strain energy of the fixed cell, eV": 0.07, "atoms around the guest (x y z from it, Å)": "C -1.06 1.06 1.06; Ta -1.01 -1.38 1.01; Ta -1.01 1.01 -1.38; Ta 1.38 1.01 1.01; Ta 1.23 -1.23 -1.23; C -1.05 -1.42 -1.42; C 1.42 -1.42 1.05; C 1.42 1.05 -1.42; Ta -3.19 0.96 0.96; Ta -0.96 0.96 3.19; Ta -0.96 3.19 0.96"}, "path": {"about": "These hops can be repeated without end, with any steps between forms that differ by under 0.35 Å, which are taken to have no barrier and aren't listed. Energies here are r²SCAN's with the quicker settings, which can be 0.1 eV or more off, over form A, which is the lowest. A form with no energy wasn't fully relaxed in DFT, and its shape may be a learned potential's.", "forms": {"A": {"energy, eV": 0.0, "form": "The guest lies 1.01 Å from the nearest site, which is one of C.", "guest's nearest atoms' distances, Å": {"C": [1.34]}}, "B": {"energy, eV": null, "form": "The guest lies 1.92 Å from the nearest site, which is one of Ta.", "guest's nearest atoms' distances, Å": {"Ta": [2.01, 2.01, 2.02, 2.02], "C": [2.14, 2.15, 2.16, 2.17]}}}, "hops": [{"from": "A", "to": "B", "in which": "the guest moves 0.92 Å", "top, eV": 1.1}, {"from": "B", "to": "A", "in which": "the guest moves 0.92 Å", "top, eV": 1.1}, {"from": "A", "to": "A", "top, eV": null, "note": "No saddle was shown to join these forms. The path is a learned potential's or a straight one, which DFT checked only by single points."}]}, "run_times": ["a perfect crystal, relaxed in r²SCAN in VASP, 4 runs (1 to 2 atoms): 60 to 200 s each on 32 vCPUs (AMD EPYC).", "a perfect crystal, relaxed in PBEsol in VASP, 3 runs (1 to 2 atoms): 45 to 65 s each on 32 vCPUs (AMD EPYC, Intel Xeon).", "a perfect crystal, relaxed in RPBE in VASP, 3 runs (1 to 2 atoms): 35 to 79 s each on 32 vCPUs (AMD EPYC, Intel Xeon).", "a perfect crystal, relaxed in r²SCAN+rVV10 in VASP, 3 runs (1 to 2 atoms): 43 to 73 s each on 32 vCPUs (AMD EPYC).", "a reference gas, relaxed in r²SCAN in VASP, with its vibrations, 3 runs (2 to 4 atoms): 197 to 542 s each on 16 vCPUs (AMD EPYC).", "a reference gas, relaxed in PBEsol in VASP, with its vibrations, 3 runs (2 to 4 atoms): 131 to 211 s each on 16 vCPUs (AMD EPYC).", "a reference gas, relaxed in RPBE in VASP, with its vibrations, 3 runs (2 to 4 atoms): 90 to 210 s each on 16 vCPUs (AMD EPYC).", "a reference gas, relaxed in r²SCAN+rVV10 in VASP, with its vibrations, 3 runs (2 to 4 atoms): 550 to 1,448 s each on 16 vCPUs (AMD EPYC).", "single points in r²SCAN and r²SCAN+rVV10 in VASP, with Bader charges by critic2, and r²SCAN's levels on the fine mesh, 3 runs (128 to 129 atoms): 3,810 to 5,108 s each on 32 vCPUs (AMD EPYC, Intel Xeon).", "a PBEsol single point in VASP, on the coarse mesh, 3 runs (128 to 129 atoms): 739 to 874 s each on 16 vCPUs (AMD EPYC).", "a RPBE single point in VASP, on the coarse mesh, 3 runs (128 to 129 atoms): 1,019 to 1,470 s each on 16 vCPUs (AMD EPYC, Intel Xeon).", "a search for forms and paths with the learned potential PET-OMat-S 1.0, which only proposes structures (129 atoms): 1,003 s on 8 vCPUs (AMD EPYC).", "a search for forms and paths with the learned potential PET-MAD-S 1.6, which only proposes structures (129 atoms): 2,655 s on 8 vCPUs (Intel Xeon).", "the choice of the next runs, with any further paths from the learned potential PET-OMat-S 1.0, 6 runs: 7 to 47 s each on 4 vCPUs (AMD EPYC).", "a r²SCAN single point in VASP, to screen a proposed structure, 46 runs (129 atoms): 545 to 1,363 s each on 16 vCPUs (AMD EPYC, Intel Xeon).", "a r²SCAN relaxation in VASP, with the guest's force constants, 3 runs (129 atoms): 2,464 to 3,038 s each on 32 vCPUs (AMD EPYC).", "a r²SCAN search for a saddle in VASP, with the guest's force constants and a descent to its ends, 2 runs (129 atoms): 3,016 to 3,762 s each on 32 vCPUs (AMD EPYC).", "PBEsol single points in VASP, with and without spin, 2 runs (129 atoms): 1,769 to 1,799 s each on 16 vCPUs (AMD EPYC, Intel Xeon)."]}